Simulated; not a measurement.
{"formula": "SmAlO3", "space_group": "Pnma", "property": "the elastic constants, and the bulk, shear and Young's moduli", "method": {"name": "small strains, starting from the crystal as relaxed in revTPSS", "program": "VASP 6.6.1", "run_in": "revTPSS", "as_run": ["VASP strained the relaxed crystal, in revTPSS."], "in_general": "The cell is strained slightly along each independent direction, its atoms are relaxed, and the elastic constants are read from the stresses, in the ground state's own method and magnetic order. The moduli are Hill's means for a dense polycrystal at 0 K. They say how a perfect crystal gives at first, and nothing of when it yields or breaks. Our DFT code, VASP or ABINIT gives the forces and stresses, and our own scripts fit the constants to them. Outside our DFT code they also relax the atoms, and they correct VASP's stress for its cutoff.", "caveats": ["Our PAW files hold the 4f electrons of Sm in the core, as those of a trivalent ion, so its 4f moments and levels are left out unless a method treats that shell by name."]}, "notes": ["VASP strained the relaxed crystal, in revTPSS."], "values": {"bulk_modulus_in_GPa": 190, "shear_modulus_in_GPa": 118, "Young's_modulus_in_GPa": 293}, "structure": {"cell": {"a": 5.288, "b": 7.479, "c": 5.301}, "sites": [["Sm", "4c", 0.0252, 0.25, 0.4936], ["Al", "4a", 0, 0, 0], ["O", "4c", 0.4916, 0.25, 0.5659], ["O", "8d", 0.2254, 0.5352, 0.7262]], "relaxed_in": "revTPSS", "starting_structure": "a measured one from the Crystallography Open Database"}, "notes_on_the_results": {"notes": ["Elastic constants in GPa (atoms relaxed under strains of about 1%, x along a and y in the plane of a and b): C₁₁ = 312, C₁₂ = 94.1, C₁₃ = 111, C₂₂ = 321, C₂₃ = 149, C₃₃ = 389, C₄₄ = 143, C₅₅ = 99.4, C₆₆ = 132.", "A polycrystal, by Hill's mean: bulk modulus 190 GPa, shear modulus 118 GPa, Young's modulus 293 GPa, Poisson's ratio 0.24."]}, "run_times": {"this_calculation": ["The learned potential PET-OMat, finite-difference Hessian to precondition DFT's relaxation, 7 runs (20 atoms): 10 to 12 s each on 4 vCPUs (AMD EPYC), summing to 79 s.", "VASP, revTPSS relaxation in a fixed cell for the elastic constants, 7 runs (20 atoms, 96 k-points): from 3.8 min (3 steps) to 11 min (5 steps) on 16 vCPUs, summing to 43 min.", "Together these used 11 vCPU-hours."]}}